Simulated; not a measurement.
{"formula": "AgAu5Sb6", "space_group": "C2/m", "property": "Mössbauer parameters", "of": {"nucleus": "121Sb"}, "method": {"name": "r²SCAN", "program": "dft", "known_error": "In our tests its isomer shifts missed 16 measured ones by 0.5 mm/s on average, and its quadrupole couplings missed 83 measured ones of various elements, three of them Sb's, by 10% in the median."}, "notes": ["The parameters are for atoms at rest. Velocities are for the γ ray of 37.13 keV. The coupling is eQVzz, for the ground level's tabulated quadrupole moment Q of −543 mb (Stone, IAEA, INDC(NDS)-0833, 2021). A site's number counts its element's sites in the structure's order.", "The isomer shift is against InSb, from the density at the nucleus by a straight line that is fitted to the measured shifts of 16 sites. In our tests that line put InSb itself at +0.47 mm/s, and not at zero. How well it ranks similar crystals hasn't been tested.", "Spin–orbit coupling is left out, which can move the gradients at and beside Au and Sb. In our tests it moved some heavy elements' by next to nothing, and Bi's in Bi₂Se₃ by over half."], "values": {"sites": {"Sb1": {"isomer_shift_mm_per_s": -1.91, "quadrupole_coupling_mm_per_s": 2.17, "Vzz_1e21_V_per_m2": -4.96, "asymmetry": 0.27, "Vzz_axis": "along its bonds to Ag and Au"}, "Sb2": {"isomer_shift_mm_per_s": -2.03, "quadrupole_coupling_mm_per_s": 2.74, "Vzz_1e21_V_per_m2": -6.24, "asymmetry": 0.31, "Vzz_axis": "along its bonds to Ag and Au"}}, "mean_isomer_shift_mm_per_s": -1.99}, "structure": {"cell": {"a": 7.041, "b": 12.097, "c": 6.967, "beta": 109.52}, "sites": [["Ag", "2a", 0, 0, 0], ["Au", "2d", 0, 0.5, 0.5], ["Au", "4g", 0, 0.3336, 0], ["Au", "4h", 0, 0.1673, 0.5], ["Sb", "4i", 0.2528, 0, 0.7369], ["Sb", "8j", 0.2441, 0.3305, 0.7473]], "relaxed_in": "r²SCAN", "starting_structure": "a calculated one from the Alexandria database"}, "ground_state": {"method": "r²SCAN", "program": "dft", "energy_above_hull_meV_per_atom": 80, "magnetic_order": "none"}, "notes_on_the_results": {"notes": ["By Löwdin's projections, Sb1's valence shell holds 1.85 s and 3.46 p electrons, of which the p orbital along the axis of Vzz holds 1.18 electrons, and the two across it 1.14 each on average; Sb2's valence shell holds 1.86 s and 3.44 p electrons, of which the p orbital along the axis of Vzz holds 1.18 electrons, and the two across it 1.13 each on average. These counts move charge from anions to cations, so they compare only between sites with like neighbours, and to about 0.03 electron. In our tests an imbalance of under 0.2 electron followed the gradient poorly. In a few test crystals an s electron was worth about −19 mm/s of shift, and a p electron +1."]}, "run_times": {"this_property": ["r²SCAN single point with electric field gradients, 2 runs (12 atoms): 17 s (9×9×9 k-mesh) and 19 s (288 k-points) on 16 vCPUs.", "r²SCAN single point (12 atoms, 7×7×7 k-mesh): 15 s on 16 vCPUs (AMD EPYC).", "Together these used 14 vCPU-minutes."]}}